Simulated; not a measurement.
{"formula": "NiRh4Zn2Ge", "space_group": "P4/mmm", "property": "relaxed structure and formation energy", "method": {"name": "r²SCAN", "program": "dft", "known_error": "On magnetic metals in our tests, it missed measured formation enthalpies by 0.08 eV per atom and volumes by 2% on average. Its competing phases and elements may have used any of our builds. Put on one zero, their energies agreed within 0.13 meV per atom in nine of ten, but about one magnetic run in fifty ended in another state."}, "notes": ["A learned potential took the relaxation's first steps, and DFT finished it. No distortion of lower symmetry was looked for, except any that an order of spins or orbitals brings, so the crystal may be unstable against one.", "The hull is built from a list of measured and predicted phases of these elements, in the same method. Most of those were relaxed by a learned potential and then loosely by DFT, which in a few left the potential's cell as it was.", "In our tests the cohesive energies of 22 transition metals missed by 0.4 eV per atom on average, and a compound carries its elements' errors in proportion.", "The states at the Fermi level are averaged over about 0.1 eV.", "A label such as Zn1 counts that element's sites, in the structure's order.", "Our list of phases has no other structure of this formula, so none was compared.", "r²SCAN can give a metal moments that are too large, or that the real one lacks, and can choose the wrong order."], "values": {"formation_energy_eV_per_atom": -0.397, "energy_above_hull_meV_per_atom": 34, "cohesive_energy_eV_per_atom": 4.55, "band_gap_eV": 0.0, "states_at_fermi_level_per_eV_per_atom": 0.28, "unenhanced_sommerfeld_coefficient_mJ_per_K2_per_mol_of_atoms": 0.66, "density_g_per_cm3": 10.65, "volume_Å3_per_atom": 13.13, "magnetic_order": "ferromagnetic", "kind_of_order_is_decided_in_this_method": true, "net_moment_μB_per_formula_unit": 2.28, "dimensions_of_bonding": 3, "is_polar": false, "nearest_neighbours_Å": {"Rh–Ge": 2.57, "Rh–Zn": 2.57, "Ni–Rh": 2.58}, "neighbours": {"Ni": "8 Rh at 2.58 Å and 6 Zn at 2.97 Å", "Rh": "4 Zn (2 at 2.57 and 2 at 2.58 Å), 2 Ge at 2.57 Å, 2 Ni at 2.58 Å and 6 Rh (1 at 2.94, 4 at 2.97 and 1 at 3.00 Å)", "Zn1": "8 Rh at 2.57 Å, 2 Ni at 2.97 Å and 4 Ge at 2.97 Å", "Zn2": "8 Rh at 2.58 Å, 2 Ge at 2.97 Å and 4 Ni at 2.97 Å", "Ge": "8 Rh at 2.57 Å and 6 Zn at 2.97 Å"}, "lowest_mixture_of_other_formulas": [{"formula": "Rh3Zn2Ge", "space_group": "P-3m1", "share_of_atoms": 0.75, "formation_energy_eV_per_atom": -0.575, "structure_is_by_analogy": true}, {"formula": "Ni4Rh", "space_group": "I4/m", "share_of_atoms": 0.156, "formation_energy_eV_per_atom": -0.002, "structure_is_from": "Alexandria"}, {"formula": "Rh", "share_of_atoms": 0.094}], "energy_above_that_mixture_meV_per_atom": 34}, "structure": {"cell": {"a": 4.207, "c": 5.935}, "sites": [["Ni", "1a", 0, 0, 0], ["Rh", "4i", 0, 0.5, 0.2527], ["Zn", "1b", 0, 0, 0.5], ["Zn", "1c", 0.5, 0.5, 0], ["Ge", "1d", 0.5, 0.5, 0.5]], "relaxed_in": "r²SCAN", "before_relaxation": {"source": "a calculated one from the Open Quantum Materials Database", "space_group": "P4/mmm", "cell": {"a": 4.252, "c": 6.007}, "sites": [["Ni", "1a", 0, 0, 0], ["Rh", "4i", 0, 0.5, 0.2541], ["Zn", "1b", 0, 0, 0.5], ["Zn", "1c", 0.5, 0.5, 0], ["Ge", "1d", 0.5, 0.5, 0.5]]}}, "notes_on_the_results": {"notes": ["The formation energy is relative to ferromagnetic fcc Ni, fcc Rh, hcp Zn and diamond Ge.", "Its electrons could fill whole bands, but these overlap the next by at least 1.51 eV."]}, "run_times": {"relaxation_and_ground_state": ["The learned potential PET-OMat, first guess at the structure, which DFT may not use (8 atoms): 11 s on 4 vCPUs (AMD EPYC).", "r²SCAN single point, 10 runs: from 8 s (8 atoms, 96 k-points, spin-polarised) to 28 s (8 atoms, 810 k-points, spin-polarised) on 4 vCPUs (AMD EPYC), summing to 2.9 min.", "r²SCAN single point, 4 runs (spin-polarised): from 14 s (16 atoms, 432 k-points) to 24 s (16 atoms, 250 k-points, light settings) on 16 vCPUs (AMD EPYC), summing to 71 s.", "r²SCAN relaxation, 2 runs (spin-polarised): 11 s (8 atoms, 392 k-points, 5 steps) and 22 s (16 atoms, 432 k-points, 4 steps) on 16 vCPUs (AMD EPYC).", "r²SCAN single point with band energies (8 atoms, 810 k-points, bands at 207 k-points, spin-polarised): 15 s on 16 vCPUs (AMD EPYC).", "Together these used 44 vCPU-minutes."]}}